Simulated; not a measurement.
{"formula": "CsCaPO4", "space_group": "P2_1/m", "property": "orbital make-up of the electronic states", "method": {"name": "r²SCAN, with Löwdin's projections of the states", "program": "our DFT code", "known_error": "In our tests on 61 crystals, our DFT code and VASP agreed within 0.05 eV on a centre and 1 point on a share nine times in ten, but another choice of orbitals often changes a share by 10 to 60% of itself, and typically moves a centre by 0.1 eV, or by 0.3 for an early metal's d and 0.7 for a metal's p."}, "notes": ["Our DFT code projects the states on free atoms' orbitals, made orthogonal by Löwdin's method, and our own script averages over energy, so counts and shares are approximate.", "A shell's centre is the mean energy of the middle 80% of its filled states, over all its element's atoms, and its marks are the means around their 10% and 90% points. Its count includes its share of the bonds, so a formally empty shell has one too.", "What a shell has below the lowest energy that is counted, as in the 2s bands of N, O and F, is left out, so its count can be short.", "Energies are from the valence-band top, and states are counted down to −12 eV, or −17 for Cs 5p. A shell may have gaps between its marks, so its centre is a mean and needn't be a level. Weight in a distant band can pull a mark far out, and the centre too.", "The shares of the highest filled and the lowest empty state are means over any states that are degenerate with them. Those within 0.3 eV can differ, since a flatter band nearby can outweigh that state.", "The empty d shell of Ca is projected on for the shares, and not for the counts.", "The empty d shell of Cs isn't projected on, so the other atoms' shares take in part of that weight.", "The d shell of Ca is wide enough to take in part of the neighbours' states, so its weight in the filled states can be too high.", "These states are calculated without spin–orbit coupling, which would split Cs 5p.", "The remaining notes are on the crystal's structure and ground state.", "The gap in r²SCAN is typically 20 to 30% too narrow, by our tests."], "caution": "Some of these results are doubtful; see the notes after them.", "values": {"filled_shells": {"Cs 5p": {"electrons_per_atom": 5.9, "centre_eV": -6.31, "lower_mark_eV": -6.9, "upper_mark_eV": -5.3}, "P 3p": {"electrons_per_atom": 1.1, "centre_eV": -4.28, "lower_mark_eV": -4.9, "upper_mark_eV": -3.3}, "O 2p": {"electrons_per_atom": 5.1, "centre_eV": -2.03, "lower_mark_eV": -5.0, "upper_mark_eV": -0.2}}, "shares_within_0.3_eV_of_the_valence_band_top_percent": {"O 2p": 97, "Ca 3d": 2, "the rest": 2}, "shares_within_0.3_eV_of_the_conduction_band_bottom_percent": {"O 2p": 2, "Ca 3d": 2, "the rest": 96}, "shares_of_the_highest_filled_state_percent": {"O 2p": 97, "Ca 3d": 1, "the rest": 1}, "shares_of_the_lowest_empty_state_percent": {"Ca 3d": 1, "O 2p": 1, "the rest": 98}}, "structure": {"cell": {"a": 5.59, "b": 5.738, "c": 7.899, "beta": 108.23}, "sites": [["Cs", "2e", 0.1991, 0.25, 0.4306], ["Ca", "2e", 0.2775, 0.25, 0.9626], ["P", "2e", 0.7262, 0.25, 0.8465], ["O", "2e", 0.8873, 0.25, 0.72], ["O", "2e", 0.9045, 0.25, 0.0404], ["O", "4f", 0.45, 0.5347, 0.1814]], "relaxed_in": "r²SCAN", "starting_structure": "a calculated one from the Alexandria database"}, "ground_state": {"method": "r²SCAN", "program": "our DFT code", "energy_above_hull_meV_per_atom": 0, "magnetic_order": "none"}, "notes_on_the_results": {"notes": ["The highest energy at which Cs 5p holds most of the states is −5.82 eV, and the next band begins 1.20 eV above that.", "The rest of the states lies in shells that aren't named, such as most elements' outer s, or in no orbital, as between the atoms. At the conduction-band bottom it is so large that the named shells are a poor description. Most metals' empty p shells aren't projected on, so their neighbours' counts and shares take in part of that weight."]}, "run_times": {"this_property": ["Our DFT code, r²SCAN single point with density of states, 2 runs (14 atoms, 100 k-points, 880-point k-mesh for the density of states): 16 to 55 s each on 16 vCPUs.", "Of these, the runs added for the analysis of the shells (methods run: r²SCAN) used 4.3 vCPU-minutes.", "Of these, the runs added for the analysis of the band edges (methods run: r²SCAN) used 15 vCPU-minutes.", "A calculation may also rest on runs that weren't added for it."]}}